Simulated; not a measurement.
{"formula": "La2Ir4CuP3", "space_group": "P-4m2", "property": "plasma frequency and Fermi velocity", "method": {"name": "r²SCAN", "program": "The DFT code and BoltzTraP2 26.3.1", "known_error": "In our tests on 28 metals, its plasma frequencies missed the measured ones by 13% in the median and were mostly too high, most of all in the magnets Fe and FeSn, at 1.7 and 2.6 times the measured."}, "notes": ["BoltzTraP2 interpolated the bands from 312 irreducible k-points. The sums over the Fermi surface are at 300 K, without spin–orbit coupling. The plasma frequency is Drude's, unscreened. All electrons are taken to have one mean free path λ, which isn't calculated. Correlations that make electrons heavier are left out."], "structure": {"cell": {"a": 4.143, "c": 9.888}, "sites": [["La", "2g", 0, 0.5, 0.2587], ["Ir", "1a", 0, 0, 0], ["Ir", "1b", 0.5, 0.5, 0], ["Ir", "2g", 0, 0.5, 0.6309], ["Cu", "1c", 0.5, 0.5, 0.5], ["P", "1d", 0, 0, 0.5], ["P", "2g", 0, 0.5, 0.8642]], "relaxed_in": "r²SCAN", "starting_structure": "a calculated one from the Alexandria database"}, "values": {"plasma_frequency_eV": 3.01, "rms_fermi_velocity_1e5_m_per_s": 4.41, "resistivity_times_mean_free_path_1e-16_ohm_m2": 24.7, "lowest_plasma_frequency_eV": 1.91, "highest_plasma_frequency_eV": 3.44, "resistivity_times_mean_free_path_along_best_axis_1e-16_ohm_m2": 19.0, "resistivity_times_mean_free_path_along_worst_axis_1e-16_ohm_m2": 62.5}, "ground_state": {"method": "r²SCAN", "program": "dft", "energy_above_hull_meV_per_atom": 49, "magnetic_order": "none"}, "notes_on_the_results": {"notes": ["The plasma frequency is 3.44 eV in the ab plane and 1.91 along c, with a root mean square of 3.01. On their own k-mesh, these sums have 0.30 states per eV and atom at the Fermi level.", "The resistivity times λ is 19.0 × 10⁻¹⁶ Ω m² in the ab plane and 62.5 along c, with a harmonic mean of 24.7."]}, "run_times": {"this_property": ["r²SCAN single point with band energies (10 atoms, 256 k-points, bands at 56 k-points): 25 s on 4 vCPUs (AMD EPYC).", "r²SCAN single point with band energies, 4 runs (10 atoms, 256 k-points): from 12 s (bands at 126 k-points) to 24 s (bands at 320 k-points) on 16 vCPUs (AMD EPYC), summing to 71 s.", "BoltzTraP2, band interpolation and Boltzmann transport, 3 runs (10 atoms, 7 bands): from 2 s (56 irreducible k-points) to 3 s (312 irreducible k-points) on 4 vCPUs (AMD EPYC), summing to 7 s.", "Together these used 21 vCPU-minutes."]}}